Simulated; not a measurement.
{"formula": "NiCo2Se4", "space_group": "C2/m", "property": "magnetic ground state among collinear orders", "method": {"name": "r²SCAN", "program": "dft", "known_error": "On metals of V to Ni other than oxides and halides in our tests, it told rightly whether a magnet has a net moment or is an antiferromagnet in 82 of 96, made strong magnets' net moments 14% too large on average, and gave moments to 13 of 22 that have no magnetic order."}, "notes": ["The moments are spins alone, and a site's is that within a sphere whose radius is about 0.4 of its atom's shortest bond.", "A label such as Se2 counts that element's sites, in the structure's order.", "A real form can lie above another if it is made at high pressure or temperature. DFT can also misrank two forms, as r²SCAN puts rutile above anatase, and hcp Co above bcc.", "Without a U, r²SCAN can turn an insulating sulfide or selenide with moments into a metal, as r²SCAN did GaV₄S₈ in our tests, though most such metals had no gap in HSE06 either.", "r²SCAN can give a metal moments that are too large, or that the real one lacks, and can choose the wrong order."], "caution": "Some of these results are doubtful; see the notes after them.", "values": {"magnetic_order": "antiferromagnetic", "kind_of_order_is_decided_in_this_method": true, "net_moment_μB_per_formula_unit": 0.0, "site_moments_μB": {"Ni": [0.93, -0.93], "Co": [0.2, -0.2], "Se2": [0.05, -0.05]}, "list_of_orders": [{"order": "the ground state's order (spins opposed in none of the Ni–Ni pairs at 3.55 Å, none at 6.12 Å and all at 6.37 Å)", "energy_meV_per_magnetic_atom": -38}, {"order": "spins opposed in all of the Ni–Ni pairs at 3.55 Å, none at 6.12 Å and half at 6.37 Å", "energy_meV_per_magnetic_atom": -30}, {"order": "spins opposed in all of the Ni–Ni pairs at 3.55 Å, all at 6.12 Å and half at 6.37 Å", "energy_meV_per_magnetic_atom": -27}, {"order": "spins opposed in none of the Ni–Ni pairs at 3.55 Å, all at 6.12 Å and none at 6.37 Å", "energy_meV_per_magnetic_atom": -14.3}, {"order": "parallel spins", "energy_meV_per_magnetic_atom": 0}]}, "structure": {"cell": {"a": 12.308, "b": 3.555, "c": 6.126, "beta": 119.36}, "sites": [["Ni", "2a", 0, 0, 0], ["Co", "4i", 0.2584, 0, 0.2726], ["Se", "4i", 0.1308, 0, 0.4615], ["Se", "4i", 0.364, 0, 0.0274]], "relaxed_in": "r²SCAN", "starting_structure": "a calculated one from the Materials Project"}, "ground_state": {"method": "r²SCAN", "program": "dft", "energy_above_hull_meV_per_atom": 53}, "notes_on_the_results": {"notes": ["By their coarse meshes of k-points, the list's energies can be several meV off.", "The crystal lies 53 meV per atom above another structure of this formula, one built by analogy with a form of NiCo₂S₄, in space group Fd-3m.", "Spins are parallel out to 6.13 Å, and opposed in all of the Ni–Ni pairs at 6.41 Å and in all at 6.45 Å. The spins form alternating (100) layers, 5.4 Å apart.", "This is the lowest state found from 20 collinear starts. The list's distances and energies, per Ni, are from rougher runs with fewer k-points, on the structure relaxed from parallel spins. With the two compared states relaxed and with the full k-points, this state lies 41 meV per Ni below parallel spins. The list leaves out further states, from +2.9 up."]}}